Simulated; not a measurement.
{"step": "SiH3Cl* → SiH3* + Cl*", "covered_by": "PF3*, 7 in the cell, or 4.4 a nm²", "face": "PtSi(011)", "about": "Part of a network of reactions for the thermal atomic layer deposition of PtSi on itself. The slab was cut from the crystal at rev-vdW-DF2's lattice (a = 5.657, b = 3.626, c = 5.967 Å), and is 8.2 Å thick, with its lowest 50% of atoms held and Si outermost. In rev-vdW-DF2 it had the lowest surface energy of 37 endings of 9 low-index faces that aren't polar, each in its smallest cell, at chemical potentials midway between those of the film's equilibria with its two neighbouring solids. In rev-vdW-DF2's tests of this slab with Cl, CO and an adatom, a finer k-mesh than the energies' moved an energy of adsorption by up to 0.02 eV (1.4%), and more held layers by 0.11 eV (9.7%), where the percentages are of those energies' mean size.", "method": "Plane-wave PAW DFT in our DFT code. rev-vdW-DF2 made the structures and vibrations, from starts that learned potentials proposed, and r²SCAN+rVV10, optB88-vdW and RPBE are single points on those structures. optB88-vdW is close kin to rev-vdW-DF2, so their agreement shows little. RPBE has no dispersion, so it binds large fragments too weakly, to the slab and to each other. A star marks what is adsorbed. Energies are electronic, with no zero-point energy unless they say so. PET-MAD ran with D3 dispersion. The slab is Pt48Si48, with its lowest 48 atoms held, in a cell of 1.58 nm² by 27.5 Å, with a dipole correction. Its k-mesh is 2×2 shifted for structures and 2×2 shifted for energies, which are extrapolated from a Gaussian smearing of 0.2 eV. Each energy had a search for lower electronic states. rev-vdW-DF2's also tested for a magnet, and the other methods have spin only where it found one. In a bond or a structure the slab's atoms are marked (s) and the layer's (l), and z is from the slab's highest atom under the layer alone. Atoms count as bonded within 1.22 times the sum of their covalent radii plus 0.1 Å, and hollows of different stacking aren't told apart. Wavenumbers are with the slab held still, so by the reduced mass the stretch of a bond to one of its atoms is too low, by up to about half where that atom is much the lighter. The layer is held still too, so the stretch of a heavy atom's bond to one of its light atoms can be several times too low. The layer's copies are spectators, and whatever the equation names is added to them. Every structure has that same count, which stay whole on the slab but are arranged anew, and its energy is taken against the layer alone, as its own search arranged it, which needn't be the lowest way. What is added can squeeze the spectators into the rest of a small cell, which can cost more than on a wide face at this coverage. Only a metal atom that is added, bare or in a complex, may bond to spectators, and not if one of its ligands is their like. Any other bond to one counts as another species, and so as another step. Whether such a layer would form, or last at a process's temperature, isn't tested here. Each reactant and product is at its lowest found, in a cell of its own with the whole layer. But SiH3Cl* was sought by landing the free molecule, so a lower form may lie behind a barrier. A path may pass through such a form, and the values still count from the given one.", "the_layer_alone_in_rev-vdW-DF2": {"copies_by_their_bonds": {"P to 1 Pt": 3, "P to 1 Si": 2, "P to 2 Si": 2}}, "search": "The learned potential PET-MAD began 18 scans and 40 guesses with the bonds half made, tried tops in 112 further arrangements of the spectators, and refined the lowest.", "known_errors": ["Against 15 barriers of small molecules on Ru, Rh, Ir and NiAl, derived from measurements (three are those of functionals that match molecular beams, one of them RPBE), the mean absolute error was 0.41 eV (46% of the mean size) in rev-vdW-DF2, 0.50 (55%) in r²SCAN+rVV10, 0.35 (39%) in optB88-vdW and 0.16 (18%) in RPBE. On average rev-vdW-DF2 put the 7 from the gas 0.56 eV (77%) too low, the 5 splittings on the surface 0.29 eV (31%) too low and the 3 recombinations 0.28 eV (22%) too high. In rev-vdW-DF2, 29 differences between them of over 0.2 eV (0.87 on average) were 58% off, and 86% had the right sign. So rev-vdW-DF2 missed our pass mark (0.2 eV and 25%, with differences under 50% off and 85% right in sign). RPBE met it. Trends between faces are barely tested. No measured case had a halogen, a precursor or a large ligand, or was on Mo or a silicide.", "That check is of clean faces. Among spectators only two values were checked, water's binding among O on Ru and CO's barrier to burning among O on Rh (with 0.44 of a layer, against the measured 0.5), and the mean absolute error was 0.18 eV (20% of the mean size) in rev-vdW-DF2, 0.33 (37%) in r²SCAN+rVV10, 0.18 (21%) in optB88-vdW and 0.27 (30%) in RPBE. These are too few for a pass.", "A lower arrangement may exist. A fragment that is no step's reactant has seldom had such a start.", "Of 161 random states and tops on covered faces, a search twice as long from another seed found one lower by over 0.1 eV for 29 (18%), by 1.12 eV at most, and only a higher one for 25. It found one for 1 of the 2 that had none.", "In 14 random cases with no spin in the narrower cells, VASP's r²SCAN+rVV10 gave the saddles' heights over their two ends within 0.008 eV of this program's on average (1.0% of their mean size), and 0.04 eV at worst."], "outcome": "Its barrier is unknown, which doesn't show that the step is slow. At the top that was found, a spectator had reacted or been pushed off, or an atom of the slab had left its site. That may mean that the layer leaves it no room or reacts with it, or only that the search failed.", "reaction_energy_eV": {"covered": {"rev-vdW-DF2": -1.29, "r²SCAN+rVV10": -1.65, "optB88-vdW": -1.26, "RPBE": -0.7, "range": "0.95 eV, 78% of their mean size (0.39 eV without RPBE)", "signs": "agree"}, "clean": {"rev-vdW-DF2": -1.37, "r²SCAN+rVV10": -1.64, "optB88-vdW": -1.31, "RPBE": -1.38}}, "doubts": ["Some of these results are doubtful; see the notes after them."], "notes_on_the_results": {"doubts": ["In rev-vdW-DF2 3 of 6 starts of SiH3* didn't stay as they were. The lowest of those bonded to a spectator, or changed or pushed off one, 0.36 eV above the given state."]}, "run_times": ["a search for a fragment's layers with the learned potential PET-MAD (144 atoms): 4,446 s on 16 vCPUs (AMD EPYC).", "anneals by molecular dynamics, and relaxations with a learned potential, and not DFT (124 atoms): 162 s on one shared H100.", "relaxations with a learned potential, and not DFT (124 atoms): 2 s on one shared H100.", "rev-vdW-DF2 relaxation of a slab in our DFT code, 4 runs (124 atoms): 294 to 416 s each on 16 vCPUs (AMD EPYC).", "rev-vdW-DF2 single point on a slab in our DFT code, with a search for lower electronic states, 4 runs (124 to 129 atoms): 66 to 548 s each on 16 vCPUs (AMD EPYC, Intel Xeon).", "a search for a fragment's poses with the learned potential PET-MAD (101 atoms): 316 s on 16 vCPUs (Intel Xeon).", "a search for a step's saddles with the learned potential PET-MAD, 2 runs (101 to 129 atoms): 1,484 to 2,915 s each on 16 vCPUs (AMD EPYC, Intel Xeon).", "a search for a fragment's poses among spectators with the learned potential PET-MAD (129 atoms): 724 s on 16 vCPUs (AMD EPYC).", "rev-vdW-DF2 search for a saddle and its ends in our DFT code, with the learned potential PET-MAD choosing the steps (129 atoms): 5,647 s on 16 vCPUs (Intel Xeon).", "r²SCAN+rVV10 single point on a slab in our DFT code, with a search for lower electronic states, 2 runs (124 to 129 atoms): 255 to 622 s each on 16 vCPUs (Intel Xeon).", "optB88-vdW single point on a slab in our DFT code, with a search for lower electronic states, 2 runs (124 to 129 atoms): 106 to 120 s each on 16 vCPUs (Intel Xeon).", "RPBE single point on a slab in our DFT code, with a search for lower electronic states, 2 runs (124 to 129 atoms): 39 to 60 s each on 16 vCPUs (AMD EPYC, Intel Xeon).", "rev-vdW-DF2 force constants of an adsorbate by finite differences in our DFT code (129 atoms): 1,154 s on 16 vCPUs (Intel Xeon)."]}